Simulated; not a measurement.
{"formula": "LaCeH2S2", "space_group": "P-6m2", "property": "effective masses", "method": {"name": "r²SCAN without spin–orbit coupling or phonons, as the bare bands' conductivity masses, averaged over each edge's carriers at 300 K", "program": "The DFT code and BoltzTraP2 26.3.1", "known_error": "We have no test on magnets or on bands as narrow as its holes', whose masses depend strongly on the functional, and whose real carriers often hop as small polarons."}, "notes": ["A carrier's mass is the harmonic mean over directions.", "The distance to the next band is the least at one k-point, among the states within 0.1 eV of the edge.", "The masses are averaged over magnetic domains.", "A density-of-states mass is that of one band with both spins which would hold as many carriers.", "The moments are held in their order, which a real crystal may have lost at 300 K. Another order, even of nearly the same energy, can halve or double a heavy mass.", "Values are capped at 50 mₑ. A heavier mass is only rough, and the interpolation's noise can make it far too light.", "The calculated cell is nearly 4 copies of a smaller one. That folds the bands, so the next band can be the same one, brought from another wavevector.", "The remaining notes are on the crystal's structure and ground state.", "r²SCAN leaves the 4f electron of trivalent Ce at the Fermi level, which can make an insulator a metal. A partly filled 4f shell has several states in r²SCAN, and a calculation can end in one that is up to 0.1 eV per atom above the lowest.", "Beside the open 4f shell of trivalent Ce, Eu or Yb, the gap in r²SCAN usually opens at the 4f levels, and was 4 to 8 times too narrow in our tests on five oxides.", "r²SCAN can choose the wrong magnetic order, or give one to a crystal that really has none."], "caution": "Some of these results are doubtful; see the notes after them.", "values": {"electron_mass_mₑ": 0.64, "electron_masses_by_direction_mₑ": {"in the ab plane": 0.71, "along c": 0.54}, "electron_density_of_states_mass_mₑ": 0.38, "effective_density_of_conduction_states_at_300_K_per_cm3": 5.9e+18, "distance_to_the_next_conduction_band_of_its_spin_eV": 0.24, "distance_to_the_conduction_bottom_of_the_other_spin_eV": 0.12, "hole_mass_mₑ": 32, "hole_masses_by_direction_mₑ": {"in the ab plane": 23, "along c": "over 50"}, "hole_density_of_states_mass_mₑ": 14, "effective_density_of_valence_states_at_300_K_per_cm3": 1.3e+21, "distance_to_the_next_valence_band_of_its_spin_eV": 0.0, "distance_to_the_valence_top_of_the_other_spin_eV": 2.07}, "structure": {"cell": {"a": 4.021, "c": 7.616}, "sites": [["La", "1a", 0, 0, 0], ["Ce", "1d", "1/3", "2/3", 0.5], ["H", "1b", 0, 0, 0.5], ["H", "1c", "1/3", "2/3", 0], ["S", "2i", "2/3", "1/3", 0.2527]], "relaxed_in": "r²SCAN", "starting_structure": "a calculated one from the Open Quantum Materials Database"}, "ground_state": {"method": "r²SCAN", "program": "dft", "energy_above_hull_meV_per_atom": 1, "magnetic_order": "ferromagnetic", "kind_of_order_is_decided_in_this_method": false}, "notes_on_the_results": {"notes": ["Holes: 22.9 mₑ in the ab plane and 170 along c, with a harmonic mean of 32.2. Their density-of-states mass, that of one band with both spins which would hold as many carriers as all their valleys do, is 13.9 mₑ. At the edge's own wavevector, the next band of its spin lies 0.05 eV lower. Among the states within 0.1 eV of the edge, that vertical distance falls to zero. The other spin's edge lies about 2.07 eV lower.", "The gap of these bands, 0.49 eV, is well under HSE06's, 2.45, so their edges may be other states than the real ones, or have other shapes.", "The conduction band may be cerium's 4f, which r²SCAN misplaces.", "The remaining notes are on the crystal's structure and ground state.", "The magnetic order is undecided, since an order that lay near or below parallel spins in rougher runs has no final run on this structure.", "A distortion to a lower symmetry shifts atoms by up to 0.01 Å, which is averaged out in the structure that is given.", "The bands are those of the cell of 24 atoms that gives the energy. It is made of copies or near copies of a smaller one, of 6 atoms, but a fresh r²SCAN run in that ended 5.0 meV per atom higher, with a gap of 0.44 eV on its own k-mesh. Such a difference can come from another state of the electrons, from a slight distortion that is lost, or from the k-mesh.", "A further r²SCAN start on the same structure and k-points, with the DFT code's light search for a lower state, ended at the same energy. That search tries few states, and is no full test of this one's stability, so there may be a lower one, with other bands."]}, "run_times": {"this_property": ["r²SCAN single point with band energies, 6 runs (24 atoms, 90 k-points, spin-polarised): from 2.9 min (bands at 1 k-point) to 6.8 min (bands at 320 k-points) on 16 vCPUs (Intel Xeon), summing to 28 min.", "BoltzTraP2, band interpolation and Boltzmann transport (24 atoms, 15 bands, 165 irreducible k-points): 5 s on 16 vCPUs (Intel Xeon).", "Together these used 7.5 vCPU-hours."]}}